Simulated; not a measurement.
{"formula": "Fe4Rh3Pd2", "space_group": "C2/m", "property": "relaxed structure and formation energy", "method": {"name": "r²SCAN", "program": "dft", "known_error": "On magnetic metals in our tests, it missed measured formation enthalpies by 0.08 eV per atom and volumes by 2% on average. Its competing phases and elements may have used any of our builds. Put on one zero, their energies agreed within 0.13 meV per atom in nine of ten, but about one magnetic run in fifty ended in another state."}, "notes": ["A learned potential took the relaxation's first steps, and DFT finished it. No distortion of lower symmetry was looked for, except any that an order of spins or orbitals brings, so the crystal may be unstable against one.", "The hull is built from a list of measured and predicted phases of these elements, in the same method. Most of those were relaxed by a learned potential and then loosely by DFT, which in a few left the potential's cell as it was.", "In our tests the cohesive energies of 22 transition metals missed by 0.4 eV per atom on average, and a compound carries its elements' errors in proportion.", "The states at the Fermi level are averaged over about 0.1 eV.", "A label such as Fe1 counts that element's sites, in the structure's order.", "The formation energy is relative to ferromagnetic bcc Fe, fcc Rh and fcc Pd (ferromagnetic in r²SCAN, unlike the real metal; the moments lower that metal by about 10 meV per Pd atom).", "Our list of phases has no other structure of this formula, so none was compared.", "r²SCAN puts the magnetic metals Cr, Fe and Co too low in energy beside many of their compounds, so one that has been made can seem unstable, most of all where that element is among its competing phases. In our tests, the formation energies of CoSb, Co₂P, Zr₂Co, HfCo₂, FeGe, FeSi and Cr₃Si lay about 0.1 to 0.2 eV per atom above measured ones, but those of Pt's alloys with Cr or Fe (CrPt₃, FePt, FePt₃ and Fe₃Pt) lay about as far below.", "The calculation leaves out spin–orbit coupling, which is strong on Rh, and can change or remove the moments, and with them the order and any gap.", "r²SCAN can give a metal moments that are too large, or that the real one lacks, and can choose the wrong order."], "structure": {"cell": {"a": 7.929, "b": 4.007, "c": 7.87, "beta": 99.35}, "sites": [["Fe", "4i", 0.0063, 0, 0.3421], ["Fe", "4i", 0.3356, 0, 0.111], ["Rh", "2a", 0, 0, 0], ["Rh", "4i", 0.3353, 0, 0.4261], ["Pd", "4i", 0.3335, 0, 0.7815]], "relaxed_in": "r²SCAN", "before_relaxation": {"source": "a calculated one from the Alexandria database", "space_group": "C2/m", "cell": {"a": 8.371, "b": 3.838, "c": 8.006, "beta": 105.73}, "sites": [["Fe", "4i", 0.0056, 0, 0.3375], ["Fe", "4i", 0.3344, 0, 0.1088], ["Rh", "2a", 0, 0, 0], ["Rh", "4i", 0.3373, 0, 0.4394], ["Pd", "4i", 0.3317, 0, 0.7797]]}}, "values": {"formation_energy_eV_per_atom": -0.106, "energy_above_hull_meV_per_atom": 104, "cohesive_energy_eV_per_atom": 4.9, "band_gap_eV": 0.0, "states_at_fermi_level_per_eV_per_atom": 0.66, "unenhanced_sommerfeld_coefficient_mJ_per_K2_per_mol_of_atoms": 1.54, "density_g_per_cm3": 10.03, "volume_Å3_per_atom": 13.71, "magnetic_order": "ferromagnetic", "kind_of_order_is_decided_in_this_method": true, "net_moment_μB_per_formula_unit": 16.32, "dimensions_of_bonding": 3, "is_polar": false, "nearest_neighbours_Å": {"Fe–Rh": 2.48, "Fe–Fe": 2.5, "Fe–Pd": 2.59}, "neighbours": {"Fe1": "3 Fe (1 at 2.50 and 2 at 2.89 Å), 6 Rh at 2.57 to 2.86 Å and 3 Pd (2 at 2.64 and 1 at 2.71 Å) [cuboctahedron]", "Fe2": "4 Rh (1 at 2.48, 2 at 2.62 and 1 at 2.66 Å), 4 Pd (1 at 2.59, 1 at 2.62 and 2 at 2.63 Å) and 4 Fe (2 at 2.85 and 2 at 2.89 Å) [cuboctahedron]", "Rh1": "8 Fe (4 at 2.62, 2 at 2.66 and 2 at 2.68 Å) and 4 Pd at 2.82 Å [cuboctahedron]", "Rh2": "6 Fe at 2.48 to 2.86 Å, 3 Rh (1 at 2.68 and 2 at 2.78 Å) and 3 Pd (2 at 2.79 and 1 at 2.80 Å) [cuboctahedron]", "Pd": "7 Fe at 2.59 to 2.71 Å and 5 Rh (2 at 2.79, 1 at 2.80 and 2 at 2.82 Å) [cuboctahedron]"}, "shortest_distances_of_other_pairs_Å": {"Pd–Pd": 3.98}, "lowest_mixture_of_other_formulas": [{"formula": "FeRh", "space_group": "Pm-3m", "share_of_atoms": 0.667, "formation_energy_eV_per_atom": -0.235, "structure_is_from": "the Materials Project"}, {"formula": "FePd2", "space_group": "I4/mmm", "share_of_atoms": 0.333, "formation_energy_eV_per_atom": -0.161, "structure_is_from": "Alexandria"}], "energy_above_that_mixture_meV_per_atom": 104}, "run_times": {"relaxation_and_ground_state": ["The learned potential PET-OMat, first guess at the structure, which DFT may not use (9 atoms): 5 s on 4 vCPUs (AMD EPYC).", "r²SCAN single point, 2 runs (9 atoms): 11 s (72 k-points, spin-polarised) and 19 s (384 k-points, light settings) on 4 vCPUs (AMD EPYC).", "r²SCAN single point, 33 runs (spin-polarised): from 9 s (9 atoms, 384 k-points, light settings) to 58 s (18 atoms, 192 k-points, light settings) on 16 vCPUs, summing to 14 min.", "r²SCAN relaxation, 4 runs (spin-polarised): from 14 s (9 atoms, 300 k-points, 2 steps) to 45 s (18 atoms, 150 k-points, 7 steps) on 16 vCPUs (Intel Xeon), summing to 2.2 min.", "r²SCAN single point with band energies, 2 runs (9 atoms, 720 k-points, bands at 273 k-points, spin-polarised): 30 to 39 s each on 16 vCPUs (Intel Xeon).", "Together these used 4.5 vCPU-hours."]}}